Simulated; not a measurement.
{"series": "Core levels after a step on α-cristobalite SiO₂(101) with 4.9 single silanols per nm²: a surface O displaces CO from M(CO)₆", "what_changes": "the central atom M", "about": "These values are gathered from the members' own records, and the series may have further members that aren't given here. A pair of members is compared in the methods that have both. The methods disagree on it if two put it in opposite orders, each by more than any stated margin, and it's otherwise too close to tell if one is within that margin. Signs are counted likewise. A percentage is null where the mean size is within the margin. Agreement between methods doesn't show that they're right.", "quantities": [{"quantity": "O 1s binding energy from the clean face's vacuum level, in eV", "methods_and_checks": ["Plane-wave PAW DFT in VASP 6.6.1, as the difference of total energies with and without a core hole, corrected on a surface for the hole's periodic images. Each functional takes the same structure, which r²SCAN+rVV10 in our DFT code relaxed, mostly from a learned potential's proposal. Each element's binding energies are tied to one measured line, so the functionals' agreement on their size shows little, and it's their changes between members that test them. The runs have a frozen core, and on our test molecules r²SCAN's 2p shifts of Al, Si, P and S were on average 6 to 7% larger than all-electron PySCF's, by up to 0.6 eV, and some metals' were off by as large a share or more. A small shift whose initial- and final-state parts nearly cancel can be off by a larger one. A member with unlike atoms of an element gives the sort that its note names. Unless the quantity names an element, that atom can be of another element from one member to the next, as the one that binds comes first. Outside metals each face has its own zero, its vacuum level, so a change of binding energy between faces includes that of their potentials, and spectra wouldn't show it as it stands. Members can differ in their site and coverage, and their own records have the known errors."], "members": [{"member": "Cr", "note": "1s of O in C5CrO5, bonded to C; the mean of 1 at 538.25 and 4 at 538.83 in r²SCAN; its sort is unchecked against measurements", "r²SCAN": 538.71, "HSE06": 538.7, "PBEsol": 538.69}, {"member": "Mo", "note": "", "r²SCAN": 538.6, "HSE06": 538.58, "PBEsol": 538.6}, {"member": "W", "note": "1s of O in C5O5W, bonded to C; the mean of 1 at 537.92 and 4 at 538.78 in r²SCAN; its sort is unchecked against measurements", "r²SCAN": 538.61, "HSE06": 538.61, "PBEsol": 538.6}], "agreement": {"margin": 0.1, "all methods": {"on_each_member's_sign": {"agree": 3, "disagree": 0}, "on_each_pair's_order": {"agree": 0, "disagree": 0, "too_close_to_tell": 3}}, "HSE06 against r²SCAN": {"on_each_member's_sign": {"agree": 3, "disagree": 0}, "on_each_pair's_order": {"agree": 1, "disagree": 0, "too_close_to_tell": 2}, "mean_difference": -0.01, "mean_absolute_difference_as_percent_of_the_mean_size": 0.0, "mean_absolute_difference_in_changes_between_members_as_percent_of_their_mean_size": null}, "PBEsol against r²SCAN": {"on_each_member's_sign": {"agree": 3, "disagree": 0}, "on_each_pair's_order": {"agree": 0, "disagree": 0, "too_close_to_tell": 3}, "mean_difference": -0.01, "mean_absolute_difference_as_percent_of_the_mean_size": 0.0, "mean_absolute_difference_in_changes_between_members_as_percent_of_their_mean_size": null}}}, {"quantity": "C 1s binding energy from the clean face's vacuum level, in eV", "methods_and_checks": ["Plane-wave PAW DFT in VASP 6.6.1, as the difference of total energies with and without a core hole, corrected on a surface for the hole's periodic images. Each functional takes the same structure, which r²SCAN+rVV10 in our DFT code relaxed, mostly from a learned potential's proposal. Each element's binding energies are tied to one measured line, so the functionals' agreement on their size shows little, and it's their changes between members that test them. The runs have a frozen core, and on our test molecules r²SCAN's 2p shifts of Al, Si, P and S were on average 6 to 7% larger than all-electron PySCF's, by up to 0.6 eV, and some metals' were off by as large a share or more. A small shift whose initial- and final-state parts nearly cancel can be off by a larger one. A member with unlike atoms of an element gives the sort that its note names. Unless the quantity names an element, that atom can be of another element from one member to the next, as the one that binds comes first. Outside metals each face has its own zero, its vacuum level, so a change of binding energy between faces includes that of their potentials, and spectra wouldn't show it as it stands. Members can differ in their site and coverage, and their own records have the known errors."], "members": [{"member": "Cr", "note": "1s of C in C5CrO5, bonded to O and Cr; the mean of 1 at 291.97 and 4 at 292.36 in r²SCAN; its own record has a doubt; its sort is unchecked against measurements. At least one line's energy was slow to settle, probably as electrons drifted into a level that the hole pulls down, so every functional's value may include some or all of that transfer.", "HSE06": 292.66, "PBEsol": 292.27}, {"member": "Mo", "r²SCAN": 292.19, "HSE06": 292.55, "PBEsol": 292.18}, {"member": "W", "note": "1s of C in C5O5W, bonded to O and W; the mean of 1 at 291.77 and 4 at 292.37 in r²SCAN; its sort is unchecked against measurements", "r²SCAN": 292.25, "HSE06": 292.62, "PBEsol": 292.23}]}, {"quantity": "shift from the substrate's own line, of a surface atom that the species has changed, in eV", "methods_and_checks": ["Plane-wave PAW DFT in VASP 6.6.1, as the difference of total energies with and without a core hole, corrected on a surface for the hole's periodic images. Each functional takes the same structure, which r²SCAN+rVV10 in our DFT code relaxed, mostly from a learned potential's proposal. Each element's binding energies are tied to one measured line, so the functionals' agreement on their size shows little, and it's their changes between members that test them. The runs have a frozen core, and on our test molecules r²SCAN's 2p shifts of Al, Si, P and S were on average 6 to 7% larger than all-electron PySCF's, by up to 0.6 eV, and some metals' were off by as large a share or more. A small shift whose initial- and final-state parts nearly cancel can be off by a larger one. A member with unlike atoms of an element gives the sort that its note names. Unless the quantity names an element, that atom can be of another element from one member to the next, as the one that binds comes first. Outside metals each face has its own zero, its vacuum level, so a change of binding energy between faces includes that of their potentials, and spectra wouldn't show it as it stands. Members can differ in their site and coverage, and their own records have the known errors."], "members": [{"member": "Cr", "note": "1s of surface O bonded to H and Si, and to Cr of the species; its sort is unchecked against measurements", "r²SCAN": 0.88, "HSE06": 0.86, "PBEsol": 0.84}, {"member": "Mo", "note": "1s of surface O bonded to H and Si, and to Mo of the species; its sort is unchecked against measurements", "r²SCAN": 0.89, "HSE06": 0.88, "PBEsol": 0.85}, {"member": "W", "note": "1s of surface O bonded to H and Si, and to W of the species; its sort is unchecked against measurements", "r²SCAN": 1.32, "HSE06": 1.32, "PBEsol": 1.29}], "agreement": {"margin": 0.1, "all methods": {"on_each_member's_sign": {"agree": 3, "disagree": 0}, "on_each_pair's_order": {"agree": 2, "disagree": 0, "too_close_to_tell": 1}}, "HSE06 against r²SCAN": {"on_each_member's_sign": {"agree": 3, "disagree": 0}, "on_each_pair's_order": {"agree": 2, "disagree": 0, "too_close_to_tell": 1}, "mean_difference": -0.01, "mean_absolute_difference_as_percent_of_the_mean_size": 1.0, "mean_absolute_difference_in_changes_between_members_as_percent_of_their_mean_size": 4.5}, "PBEsol against r²SCAN": {"on_each_member's_sign": {"agree": 3, "disagree": 0}, "on_each_pair's_order": {"agree": 2, "disagree": 0, "too_close_to_tell": 1}, "mean_difference": -0.0367, "mean_absolute_difference_as_percent_of_the_mean_size": 3.6, "mean_absolute_difference_in_changes_between_members_as_percent_of_their_mean_size": 2.3}}}]}